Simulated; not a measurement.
{"formula": "GaN", "space_group": "P6_3mc", "property": "relaxed structure and ground state", "method": {"name": "SCAN", "program": "VASP 6.6.1", "in_general": "The crystal is relaxed with density functional theory in VASP, a plane-wave PAW code, using SCAN, a meta-GGA functional, with spin. DFT starts from a learned potential's guess (PET-MAD or PET-OMat) where that lies near the starting structure, and from the starting structure too where the guess goes far. A few collinear magnetic orders are tried wherever a moment survives, and the relaxation keeps the starting symmetry unless such an order lowers it. All this is at 0 K, for perfectly ordered crystals, without zero-point energy, spin–orbit coupling, a Hubbard U or long-range dispersion forces. VASP gives the energies, forces and stresses, and our own optimiser moves the atoms and the cell, with the stress corrected for the finite cutoff."}, "values": {"volume_Å3_per_atom": 11.38, "density_g_per_cm3": 6.11, "formation_energy_eV_per_atom": -0.593, "band_gap_eV": 2.26, "least_direct_gap_eV": 2.26, "magnetic_order": "none"}, "structure": {"cell": {"a": 3.184, "c": 5.183}, "sites": [["Ga", "2b", "1/3", "2/3", 0], ["N", "2b", "1/3", "2/3", 0.3771]], "relaxed_in": "SCAN", "starting_structure": "a calculated one from the Materials Project", "before_relaxation": {"space_group": "P6_3mc", "cell": {"a": 3.189, "c": 5.192}, "sites": [["Ga", "2b", "1/3", "2/3", 0], ["N", "2b", "1/3", "2/3", 0.3768]]}}, "notes_on_the_results": {"notes": ["Relaxed GaN: space group P6_3mc, 4 atoms in the primitive cell, 11.38 Å³ per atom, 6.11 g/cm³", "Neighbours: Ga has 4 N at 1.95 Å [GaN₄ tetrahedron]. N has 4 Ga at 1.95 Å. The shortest Ga–Ga distance is 3.18 Å.", "Formation energy: −0.593 eV per atom, from α-Ga (space group Cmce) and N₂ molecules.", "Magnetism: no moments survive from a start with parallel spins.", "Band gap (SCAN): 2.26 eV, direct, at Γ."]}, "run_times": {"this_calculation": ["VASP, SCAN single point, 2 runs (4 atoms): 2.2 min (144 k-points, spin-polarised, light settings) and 3.7 min (600 k-points) on 4 vCPUs (Intel Xeon).", "The learned potential PET-OMat, finite-difference Hessian to precondition DFT's relaxation (4 atoms): 7 s on 4 vCPUs (Intel Xeon).", "VASP, SCAN relaxation (4 atoms, 144 k-points, 3 steps): 4.4 min on 4 vCPUs (AMD EPYC).", "VASP, SCAN single point with band energies (4 atoms, 245 k-points, bands at 128 k-points): 3.3 min on 4 vCPUs (Intel Xeon).", "Together these used 55 vCPU-minutes."]}}